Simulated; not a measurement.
{"formula": "C14H16O8S", "space_group": "P2_1", "property": "relaxed structure and formation energy", "method": {"name": "r²SCAN+rVV10", "program": "dft", "known_error": "On molecular and organic crystals with hydrogen in our tests, none with a Hubbard U, it put 14 formation energies 0.1 eV per atom below their measured enthalpies, and made volumes 5% too small, on average. Its competing phases and elements may have used any of our builds. Put on one zero, their energies agreed within 0.13 meV per atom in nine of ten, but about one magnetic run in fifty ended in another state."}, "notes": ["The hull is built from a list of measured and predicted phases of these elements, in the same method. Most of those were relaxed by a learned potential and then loosely by DFT, which in a few left the potential's cell as it was.", "The formation energy leaves out zero-point energy, which matters with so much hydrogen.", "The cohesive energy is relative to free atoms, and not to free molecules.", "An organic compound can lie far above the hull and still keep, since its bonds change only over high barriers.", "The groups are judged by their atoms' distances, and leave out bonds to metals.", "A label such as C1 counts that element's sites, in the structure's order.", "The formation energy is relative to graphite, H₂ molecules, O₂ molecules and orthorhombic S₈.", "Our list of phases has no other structure of this formula, so none was compared.", "In a crystal of molecules, the gap in r²SCAN+rVV10 was typically 35 to 45% narrower than by G₀W₀ in our tests."], "structure": {"cell": {"a": 5.319, "b": 10.854, "c": 12.792, "beta": 101.14}, "sites": [["C", "2a", 0.0312, 0, 0.1579], ["C", "2a", 0.0396, 0.1592, 0.0162], ["C", "2a", 0.1307, 0.8898, 0.6549], ["C", "2a", 0.1183, 0.8921, 0.2108], ["C", "2a", 0.1371, 0.384, 0.4113], ["C", "2a", 0.1415, 0.0448, 0.0748], ["C", "2a", 0.1704, 0.264, 0.4777], ["C", "2a", 0.2698, 0.156, 0.4237], ["C", "2a", 0.2774, 0.4429, 0.5861], ["C", "2a", 0.32, 0.8292, 0.1803], ["C", "2a", 0.3447, 0.9798, 0.0461], ["C", "2a", 0.3564, 0.3094, 0.5774], ["C", "2a", 0.399, 0.8021, 0.8038], ["C", "2a", 0.4354, 0.8724, 0.0987], ["H", "2a", 0.0285, 0.8556, 0.2733], ["H", "2a", 0.0685, 0.6614, 0.4615], ["H", "2a", 0.1278, 0.5484, 0.819], ["H", "2a", 0.0873, 0.2415, 0.0657], ["H", "2a", 0.1148, 0.1702, 0.9433], ["H", "2a", 0.169, 0.6556, 0.0056], ["H", "2a", 0.1361, 0.1318, 0.3509], ["H", "2a", 0.2838, 0.3941, 0.363], ["H", "2a", 0.2916, 0.0769, 0.4776], ["H", "2a", 0.3713, 0.763, 0.8789], ["H", "2a", 0.4292, 0.0134, 0.9809], ["H", "2a", 0.4072, 0.322, 0.9235], ["H", "2a", 0.4567, 0.1777, 0.4054], ["H", "2a", 0.4998, 0.8898, 0.8163], ["H", "2a", 0.5016, 0.737, 0.7624], ["H", "2a", 0.4448, 0.8053, 0.4344], ["O", "2a", 0.0709, 0.7418, 0.4946], ["O", "2a", 0.1443, 0.8207, 0.742], ["O", "2a", 0.1661, 0.483, 0.488], ["O", "2a", 0.2484, 0.6449, 0.3022], ["O", "2a", 0.3072, 0.9442, 0.6296], ["O", "2a", 0.3035, 0.5072, 0.6636], ["O", "2a", 0.3202, 0.2401, 0.6679], ["O", "2a", 0.4507, 0.1181, 0.8234], ["S", "2a", 0.4356, 0.6938, 0.2466]], "relaxed_in": "r²SCAN+rVV10", "before_relaxation": {"source": "a measured one from the Crystallography Open Database", "space_group": "P2_1", "cell": {"a": 5.473, "b": 11.021, "c": 12.968, "beta": 100.88}, "sites": [["C", "2a", 0.0389, 0, 0.1569], ["C", "2a", 0.0533, 0.1592, 0.0194], ["C", "2a", 0.1152, 0.8943, 0.6474], ["C", "2a", 0.1225, 0.8936, 0.209], ["C", "2a", 0.1446, 0.3881, 0.4175], ["C", "2a", 0.1491, 0.0448, 0.0763], ["C", "2a", 0.1801, 0.2701, 0.4828], ["C", "2a", 0.2758, 0.1644, 0.4284], ["C", "2a", 0.2805, 0.4467, 0.5906], ["C", "2a", 0.3203, 0.8326, 0.1804], ["C", "2a", 0.348, 0.982, 0.0494], ["C", "2a", 0.3598, 0.3154, 0.5804], ["C", "2a", 0.371, 0.8091, 0.7974], ["C", "2a", 0.4348, 0.876, 0.1008], ["H", "2a", 0.0452, 0.8631, 0.2635], ["H", "2a", 0.064, 0.664, 0.4705], ["H", "2a", 0.0957, 0.543, 0.8234], ["H", "2a", 0.1001, 0.2292, 0.0655], ["H", "2a", 0.1256, 0.1679, 0.9562], ["H", "2a", 0.1284, 0.6551, 0.0006], ["H", "2a", 0.1585, 0.146, 0.3633], ["H", "2a", 0.2723, 0.3948, 0.3719], ["H", "2a", 0.2929, 0.0933, 0.4746], ["H", "2a", 0.354, 0.7816, 0.8676], ["H", "2a", 0.4255, 0.0122, 0.995], ["H", "2a", 0.4292, 0.3335, 0.9181], ["H", "2a", 0.4383, 0.185, 0.4118], ["H", "2a", 0.4609, 0.8864, 0.8031], ["H", "2a", 0.4635, 0.7484, 0.7651], ["H", "2a", 0.4639, 0.8109, 0.43], ["O", "2a", 0.0544, 0.7472, 0.4889], ["O", "2a", 0.1259, 0.8252, 0.733], ["O", "2a", 0.1709, 0.4862, 0.4936], ["O", "2a", 0.258, 0.6524, 0.3035], ["O", "2a", 0.2871, 0.9487, 0.6242], ["O", "2a", 0.3049, 0.5089, 0.6665], ["O", "2a", 0.3269, 0.247, 0.6712], ["O", "2a", 0.4562, 0.1244, 0.822], ["S", "2a", 0.4365, 0.6997, 0.247]]}}, "values": {"formation_energy_eV_per_atom": -0.42, "energy_above_hull_meV_per_atom": 237, "cohesive_energy_eV_per_atom": 4.81, "band_gap_eV": 4.19, "gap_is_direct": true, "least_direct_gap_eV": 4.19, "density_g_per_cm3": 1.58, "volume_Å3_per_atom": 9.29, "magnetic_order": "none", "covalent_groups_of_non_metals_per_formula_unit": {"C14H16O8S": 1}, "dimensions_of_bonding": 0, "is_polar": true, "nearest_neighbours_Å": {"H–O": 0.97, "C–H": 1.08, "C–O": 1.2, "C–C": 1.39, "O–S": 1.43}, "neighbours": {"C1, C4, C11 and C14": "1 H at 1.08 Å and 2 C at 1.39 to 1.40 Å (C–C–C 119 to 121°)", "C2 and C8": "3 H at 1.09 to 1.10 Å and 1 C at 1.50 to 1.51 Å", "C3": "2 O at 1.21 and 1.33 Å (126° apart) and 1 C at 1.51 Å", "C5 and C12": "1 H at 1.09 to 1.10 Å, 1 O at 1.43 to 1.44 Å and 2 C at 1.51 to 1.55 Å", "C6": "3 C (2 at 1.40 and 1 at 1.50 Å)", "C7": "1 O at 1.42 Å and 3 C (1 at 1.51, 1 at 1.54 and 1 at 1.55 Å)", "C9": "2 O at 1.20 and 1.35 Å (123° apart) and 1 C at 1.52 Å", "C10": "2 C at 1.39 Å (121° apart) and 1 S at 1.75 Å", "C13": "3 H at 1.09 Å and 1 O at 1.44 Å", "H1, H3, H4, H5, H6, H7, H8, H9, H10, H11, H12, H13, H14, H15 and H16": "1 C at 1.08 to 1.10 Å", "H2": "1 O at 0.97 Å, facing 1 O at 2.02 Å (O–H···O 144°)", "O1": "1 H at 0.97 Å and 1 C at 1.42 Å", "O2 and O3": "2 C at 1.33 to 1.44 Å (111 to 115° apart)", "O4 and O8": "1 S at 1.43 Å", "O5 and O6": "1 C at 1.20 to 1.21 Å", "O7": "1 C at 1.43 Å and 1 S at 1.61 Å (C–O–S 120°)", "S": "3 O (2 at 1.43 and 1 at 1.61 Å, the nearest two 121° apart) and 1 C at 1.75 Å"}, "lowest_mixture_of_other_formulas": [{"formula": "H2O", "space_group": "R-3", "share_of_atoms": 0.615, "formation_energy_eV_per_atom": -1.067, "structure_is_from": "the Materials Project"}, {"formula": "C", "share_of_atoms": 0.359}, {"formula": "S", "share_of_atoms": 0.026}], "energy_above_that_mixture_meV_per_atom": 237}, "measured": ["Measured at 180 K: a = 5.473 Å, b = 11.021 Å, c = 12.968 Å and β = 100.88° (Ley et al., Organic & biomolecular chemistry, 2004; COD 7150383). The relaxed volume is 5.7% smaller. In the measured cell, the relaxed fractional coordinates put every atom but H within 0.17 Å of its measured place, and every H within 0.27 Å. A measured place of H is often rough, above all where it was found with X-rays, which hardly see H and put it too near the atom that it is bonded to."], "notes_on_the_results": {"notes": ["DFT reaches this structure both by itself and after a learned potential has taken the relaxation's first steps. No distortion of lower symmetry was looked for, except any that an order of spins or orbitals brings, so the crystal may be unstable against one.", "Its volume ends 6% smaller than in the measured structure from which it began. The calculation leaves out thermal and zero-point expansion.", "The strongest bonds, judged by their lengths, form separate C₁₄H₁₆O₈S groups, and the shortest contact between those is H–O at 2.02 Å. Between atoms other than H it is O–O at 2.86 Å.", "No moments survive from a start with parallel spins.", "The band gap is direct, at the zone-boundary point k = (0.5, 0, −0.5). The conduction bands are as low at the zone-boundary point k = (0.5, 0, 0), to within 0.01 eV. Here k is in the reciprocal axes of the conventional cell."]}, "run_times": {"relaxation_and_ground_state": ["The learned potential PET-MAD, first guess at the structure, which DFT may not use (78 atoms): 62 s on 4 vCPUs (AMD EPYC).", "r²SCAN+rVV10 single point, 2 runs (78 atoms, spin-polarised): 40 s (12 k-points) and 46 s (16 k-points) on 16 vCPUs (Intel Xeon).", "r²SCAN+rVV10 relaxation, 3 runs (78 atoms): from 26 s (12 k-points, 12 steps) to 1.7 min (56 k-points, 2 steps) on 16 vCPUs, summing to 3.5 min.", "r²SCAN+rVV10 single point with band energies, 2 runs (78 atoms, 16 k-points): 28 s (bands at 36 k-points) and 97 s (bands at 56 k-points) on 16 vCPUs.", "Together these used 1.9 vCPU-hours."]}}